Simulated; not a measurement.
{"property": "capture of carriers at a defect's level", "host": "wurtzite ZnO", "formula": "ZnO", "space_group": "P6_3mc", "defect": "Cu on a site of Zn next to S on a site of O", "symbol": "Cu_Zn–S_O", "level": "(+1/0)", "series": ["Capture at the levels of Cu_Zn–S_O in wurtzite ZnO", "Capture at the (+1/0) level of Cu_Zn in wurtzite ZnO, alone and with a neighbouring defect", "Capture at the (+1/0) level of S_O in wurtzite ZnO, alone and with a neighbouring defect"], "method": "Every value is calculated by DFT, and not measured, in our plane-wave PAW DFT code. Each is under its method's name: the screened hybrid HSE06; DD-r²SCAN, which is r²SCAN with a share of 1/ε∞ = 0.229 of unscreened exact exchange; the middle-range hybrid HISS; or plain r²SCAN, whose gap is too narrow. The cell has 140 sites, on r²SCAN's lattice, with one mean-value k-point and smooth cutoffs centred on 510 eV (HSE06 and HISS) and 540 eV (DD-r²SCAN and r²SCAN). Each charge's start came from a search of many sites, shapes and spins in r²SCAN and HSE06, on an earlier build. HSE06 relaxed those starts. To find two states that a downhill path joins, one charge's structure is then given the other charge and relaxed. Each method relaxed both states at those spins, and followed each along the line through the minima, with closed shells kept unpolarised. Lower electronic states were searched for at both minima's structures, and not at the other points. The points take a looser SCF tolerance than the default, which moved a test's energy by under 0.2 meV. Where the carrier leaves its orbital on the defect, the difference of the two curves is extended as a straight line. Levels have Kumagai and Oba's correction (Phys. Rev. B 89, 195205), and count from that method's own band edges. The ions beyond the cell are added, as a second vibration that a point charge displaces, to the relaxation energies, Huang–Rhys factors, light, barriers and cross-sections. Cross-sections follow Alkauskas, Yan and Van de Walle (Phys. Rev. B 90, 075202), on each method's anharmonic curves. All take HSE06's electron–phonon coupling with the bands within 26 meV of the edge, uncorrected for the cell's charge, and a point charge's Sommerfeld factor at HSE06's harmonic mean mass. That analysis is by our own code. There is no spin–orbit coupling, dispersion term, vibrational entropy or narrowing of the gap by vibrations.", "lab_check": {"result": "This kind missed most of the marks that were set before it was compared with measurements. Only its levels passed. The figures are HSE06's, mostly for Si, Ge and GaN, and no gate oxide or silicon nitride was checked.", "levels": "Passed in HSE06 and DD-r²SCAN, and missed in the other two. 55 of 57 were found, and missed by 0.13 eV on average (10% of the gap), and by up to 0.67. DD-r²SCAN's missed by 0.13, HISS's by 0.18 and r²SCAN's by 0.28. Differences within a host missed by 0.14 eV, which is 90% of their mean size, though those over 0.2 eV had the right sign in 93% of pairs. The only three in oxides (Ga₂O₃ and ZnO) were all about 0.4 eV too shallow (34 to 71% of their depth). HSE06's gaps of GaN and AlN are 8% too narrow, and the other hybrids' 5 to 16% too wide. Oxides' gaps may be further off.", "relaxation_energies": "Missed. 20 were too large by 0.17 eV on average (53% of the measured mean), as an offset and not a factor, and the other hybrids' were larger still. In GaN about 0.07 eV of that comes from how the measured ones are defined. Changes within a host were good to 28%, and those over 0.1 eV had the right sign in 96% of pairs. Ten phonon energies were 37% too low, largely as they leave out the ions beyond the cell.", "light": "Missed. All 16 energies were too low, by 0.45 eV on average (17%; DD-r²SCAN's missed by 12% and HISS's by 11%) and by up to 1.3 in ZnO, though changes over 0.2 eV within a host all had the right sign. Ten widths in GaN were within 11% on average, but their order was unreliable.", "cross_sections": "Missed badly. 30 of 44 got a value. The 16 that release under three times their relaxation energy were off by a median factor of 10, and by up to 10⁵. The other 14 were off by a median factor of about 6,000, and by up to 10¹⁰ or more, nearly all too low, as were all 7 at attractive centres.", "barriers": "Missed. The cross-sections' own had a value for only 11, which missed by 0.02 eV on average, or as much as their size. Of the 16 classical barriers on the curves, 8 were under 0.1 eV, and the rest were 0.12 to 2.3 eV. So a high barrier or a small cross-section here doesn't show that the real capture is slow."}, "known_error": "A random sample, of 69 levels of 25 defects, was repeated in HSE06 in a cell about twice as large, at one k-point. In gaps over 2 eV the levels moved by 0.3% of the gap on average, the relaxation energies by 1.5% of their mean and the barriers by 5% of theirs. In narrower gaps those were 1.3%, 7% and 27%, the last mostly in a few cases. Cross-sections typically moved under twofold, but at worst by over 10⁵ (in Ge). By the later, fuller set of those repeats, about one in nine distances between the minima, and one in seven Huang–Rhys factors, moved by 10% or more. Searching 26 crossings in all coordinates changed their barriers by about 20% of their mean, and lowered 5 by over 0.1 eV. In a small cell, VASP's HSE06 repeated 172 sums of the two relaxation energies to 0.3% of their mean in the wider gaps, and to 0.5% in the narrower. In one more it ended in another electronic state, and was 55% higher. A barrier that rests on an extended curve is rough. Searching 61 defects again, with three times the random moves, found a lower state at 7 of their 183 stable charges (4%).", "definitions": "Q is the mass-weighted distance along the straight line from the higher charge's minimum (x = 0) to the lower's (x = 1). A charge's relaxation energy is its energy at the other's structure above its own minimum. Its phonon energy is from the cell's curvature along Q about that minimum, and its Huang–Rhys factor counts the phonons in its relaxation. A barrier on the curves is the least classical energy at which the two states meet, with the carrier at its band's edge. Tunnelling or a crossing off the line can make a real activation energy far lower, and a repulsive centre's field adds to it. Marcus's is (released − λ)²/4λ, for the mean relaxation energy λ, where the two are within twofold. A capture is inverted if it releases more than the final charge's relaxation energy. Light's energies are vertical ones, between the level and that band's edge. They're given where they lie in the gap and both charges keep the carrier on the defect, and don't show that it glows. A width is at half height, for a Gaussian. It takes one vibration along the line for all those in the cell, and so is narrower than they would give wherever soft and stiff ones both take part. A cross-section is for direct capture by many phonons alone, into one final structure, and is the coefficient over √(3kT/m), with the density-of-states mass. It leaves out capture through excited or hydrogen-like states, other vibrations, Auger capture and light, so a real one can be far larger. The carrier is taken to be in its band, though many oxides trap holes by themselves. A host's atom between the sites, with an empty site beside it, has sometimes just swung aside by about 1 Å, with its bonds whole. A small v is a vacancy.", "band_gap_eV": {"HSE06": 2.54, "DD-r²SCAN": 3.35, "HISS": 3.46, "r²SCAN": 1.26}, "level_above_valence_band_eV": {"HSE06": 0.49, "DD-r²SCAN": 0.89, "HISS": 0.73, "r²SCAN": 0.15}, "distance_between_the_minima_u½Å": {"HSE06": 1.56, "DD-r²SCAN": 1.59, "HISS": 1.63, "r²SCAN": 2.89}, "longest_move_of_an_atom_Å": {"HSE06": 0.12, "DD-r²SCAN": 0.12, "HISS": 0.14, "r²SCAN": 0.26}, "part_of_each_relaxation_energy_from_ions_beyond_the_cell_eV": 0.21, "states": [{"charge": 1, "net_spin_μB": 2, "structure_in_HSE06": "One Cu lies 0.42 Å from a 4-fold site of Zn, with 3 O at 1.88 to 1.90 Å and 1 S at 2.24 Å. One S lies on a 4-fold site of O, with 1 Cu at 2.24 Å and 3 Zn at 2.29 Å. Those two atoms are 2.24 Å apart.", "relaxation_is_a_rough_one_from_an_extended_curve_in": "r²SCAN", "relaxation_energy_eV": {"HSE06": 0.6, "DD-r²SCAN": 0.64, "HISS": 0.71, "r²SCAN": 0.43}, "phonon_energy_meV": {"HSE06": 41, "DD-r²SCAN": 42, "HISS": 44, "r²SCAN": 18}, "Huang_Rhys_factor": {"HSE06": 12.0, "DD-r²SCAN": 13.0, "HISS": 14.0, "r²SCAN": 15.0}}, {"charge": 0, "net_spin_μB": 1, "structure_in_HSE06": "One Cu lies 0.42 Å from a 4-fold site of Zn, with 3 O at 1.91 to 2.12 Å and 1 S at 2.22 Å. One S lies on a 4-fold site of O, with 1 Cu at 2.22 Å and 3 Zn at 2.25 to 2.26 Å. Those two atoms are 2.22 Å apart.", "relaxation_energy_eV": {"HSE06": 0.64, "DD-r²SCAN": 0.66, "HISS": 0.71, "r²SCAN": 0.45}, "phonon_energy_meV": {"HSE06": 37, "DD-r²SCAN": 37, "HISS": 39, "r²SCAN": 18}, "Huang_Rhys_factor": {"HSE06": 15.0, "DD-r²SCAN": 15.0, "HISS": 16.0, "r²SCAN": 16.0}}], "electron_capture": {"reaction": "Cu_Zn–S_O(+1) + e⁻ → Cu_Zn–S_O(0)", "centre": "attractive", "energy_released_eV": {"HSE06": 2.05, "DD-r²SCAN": 2.46, "HISS": 2.73, "r²SCAN": 1.11}, "barrier_rests_on_an_extended_curve_in": "HSE06, DD-r²SCAN and HISS", "Marcus's_barrier_eV": {"HSE06": 0.83, "DD-r²SCAN": 1.25, "HISS": 1.43, "r²SCAN": 0.25}, "emitted_light_eV": {"HSE06": 1.41, "DD-r²SCAN": 1.79, "HISS": 2.02, "r²SCAN": 0.65}, "its_width_at_0_K_eV": {"HSE06": 0.42, "DD-r²SCAN": 0.42, "HISS": 0.43, "r²SCAN": 0.3}, "absorbed_light_that_frees_the_carrier_eV": {"DD-r²SCAN": 3.09, "HISS": 3.44}, "doubts_on_the_cross_section": "In HSE06 the capture releases over three times its relaxation energy, where one vibration gives far too little, and other routes usually take over. With the coupling at Cu_Zn–S_O(+1) instead, HSE06 gives 2.5e-23 cm². An attractive centre often captures much faster through its hydrogen-like states.", "direct_multiphonon_cross_section_at_300_K_cm²": {"HSE06": 2e-21, "DD-r²SCAN": "under 1e-24", "HISS": "under 1e-24", "r²SCAN": 6.1e-17}, "in_HSE06": {"coupling_eV_per_u½Å": 0.03, "coupling_taken_at": "Cu_Zn–S_O(0)", "Sommerfeld_factor_at_300_K": 8.9, "coefficient_at_300_K_cm³_per_s": 4.6e-14, "cross_section_cm²": {"150 K": 5.6e-22, "450 K": 1.2e-20}, "its_activation_energy_near_300_K_eV": 0.09}}, "hole_capture": {"reaction": "Cu_Zn–S_O(0) + h⁺ → Cu_Zn–S_O(+1)", "centre": "neutral", "energy_released_eV": {"HSE06": 0.49, "DD-r²SCAN": 0.89, "HISS": 0.73, "r²SCAN": 0.15}, "barrier_rests_on_an_extended_curve_in": "DD-r²SCAN and r²SCAN", "barrier_on_the_curves_eV": {"HSE06": 0.01, "DD-r²SCAN": 0.03, "HISS": 0.0, "r²SCAN": 0.05}, "Marcus's_barrier_eV": {"HSE06": 0.01, "DD-r²SCAN": 0.02, "HISS": 0.0, "r²SCAN": 0.05}, "emitted_light_eV": {"DD-r²SCAN": 0.25}, "absorbed_light_that_frees_the_carrier_eV": {"HSE06": 1.13, "DD-r²SCAN": 1.56, "HISS": 1.44, "r²SCAN": 0.61}, "direct_multiphonon_cross_section_at_300_K_cm²": {"HSE06": 1.1e-14, "DD-r²SCAN": 7.6e-15, "HISS": 1.3e-14, "r²SCAN": 7.7e-15}, "its_range_among_the_hybrids_in_decades": 0.2, "in_HSE06": {"coupling_eV_per_u½Å": 0.038, "coupling_taken_at": "Cu_Zn–S_O(+1)", "Sommerfeld_factor_at_300_K": 1.0, "coefficient_at_300_K_cm³_per_s": 9.4e-08, "cross_section_cm²": {"150 K": 1.7e-14, "450 K": 7.6e-15}, "its_activation_energy_near_300_K_eV": -0.02}}, "agreement_between_methods": {"the_level_lies": {"in the gap's lower half": "HSE06, DD-r²SCAN, HISS and r²SCAN"}, "the_lower_barrier_on_the_curves_is": {"the hole's": "HSE06, DD-r²SCAN, HISS and r²SCAN"}, "the_electron's_capture_is": {"inverted": "HSE06, DD-r²SCAN, HISS and r²SCAN"}, "the_hole's_capture_is": {"not inverted": "HSE06 and r²SCAN", "inverted": "DD-r²SCAN and HISS"}, "range_of_λ_among_the_hybrids_as_percent_of_its_mean": 15}, "atoms_in_HSE06": {"orbital_that_takes_the_carrier": "By Löwdin's projections at x = 0.5 and one k-point, which can make like atoms differ, it has 36% on Cu1 (mostly d), 24% on O3 (mostly p) and 20% on S1 (mostly p), and 2% on the half of the atoms that is furthest from the defect.", "bonds_and_near_distances_that_change_most_Å_from_+1_to_0": ["O3–Cu1 1.897 → 2.117", "S1–O3 3.08 → 3.22", "Zn4–O3 2.027 → 1.941", "Zn7–O3 2.023 → 1.945", "Zn6–O3 2.022 → 1.945", "Zn3–S1 2.291 → 2.249", "O1–Zn5 2.021 → 1.981"], "columns": "atom | place at x = 0, in Å from the defect's middle | move to x = 1, in Å | moments at x = 0 and 1, in μB | Bader charges likewise", "nearest_atoms": ["Cu1 | 0.04 0.02 -1.12 | 0.08 0.05 0.03 | 0.92 0.71 | 1.23 1.10", "S1 | -0.04 -0.02 1.12 | 0.03 0.02 0.01 | 0.34 0.10 | -0.76 -0.93", "O1 | 1.57 -1.03 -1.40 | 0.06 -0.03 -0.02 | 0.14 0.06 | -1.24 -1.28", "O2 | -0.11 1.87 -1.40 | 0.01 0.07 -0.02 | 0.14 0.06 | -1.24 -1.28", "O3 | -1.59 -0.92 -1.39 | -0.10 -0.06 -0.05 | 0.23 0.00 | -1.18 -1.30", "Zn1 | 1.79 -1.11 1.96 | -0.02 0.02 0.01 | 0.02 0.00 | 1.23 1.22", "Zn2 | -1.88 -1.09 1.96 | 0.04 0.03 -0.03 | 0.01 0.01 | 1.23 1.22", "Zn3 | -0.06 2.11 1.96 | 0.01 -0.03 0.01 | 0.02 0.00 | 1.23 1.22", "Zn4 | -1.68 -0.97 -3.41 | -0.01 -0.01 0.03 | 0.01 0.00 | 1.31 1.30", "Zn5 | 3.19 -0.04 -0.71 | -0.01 -0.01 0.00 | 0.01 0.00 | 1.31 1.31", "Zn6 | -3.27 -0.01 -0.71 | 0.03 -0.03 -0.02 | 0.01 0.00 | 1.32 1.31", "Zn7 | -1.64 -2.83 -0.72 | -0.01 0.04 -0.02 | 0.01 0.00 | 1.32 1.31"]}, "curves_in_HSE06": {"columns": "x | Q in u½Å | the cell's energy in eV above its own minimum, of Cu_Zn–S_O(+1) | of Cu_Zn–S_O(0). Brackets mark a point that the curve leaves out, as one charge's electrons are changing their state there or before it, and a dash one that wasn't obtained.", "points": ["-1.80 | -2.80 | 2.658 | –", "-1.41 | -2.20 | 1.450 | –", "-1.00 | -1.56 | 0.646 | –", "-0.56 | -0.87 | 0.176 | (1.056)", "0.00 | 0.00 | 0.000 | 0.430", "0.25 | 0.39 | 0.029 | 0.237", "0.50 | 0.78 | 0.110 | 0.103", "0.75 | 1.17 | 0.232 | 0.025", "1.00 | 1.56 | 0.387 | 0.000", "1.59 | 2.47 | (0.733) | 0.130", "2.27 | 3.53 | – | 0.588", "2.98 | 4.63 | – | 1.393", "3.73 | 5.80 | – | 2.595"]}, "host_crystal": {"primitive_cell_Å": ["3.2354 0.0000 0.0000", "-1.6177 2.8020 0.0000", "0.0000 0.0000 5.2115"], "supercell_matrix": [[2, 4, -1], [1, -3, -1], [-4, -3, -1]], "nearest_image_Å": 12.4, "means_over_directions_in_r²SCAN": {"optical_permittivity": 4.36, "static_permittivity": 9.08, "mean_longitudinal_optical_phonon_meV": 70}, "masses_of_one_band_and_valley_in_HSE06": {"electron": {"density_of_states": 0.25, "harmonic_mean": 0.25}, "hole": {"density_of_states": 1.7, "harmonic_mean": 0.7}}}, "run_times": ["HSE06 relaxation and search for lower electronic states in our DFT code, 3 runs (140 atoms): 33 to 46 s each on one H100.", "HSE06 in our DFT code: both charges' relaxations, the points of both curves, and the searches for lower electronic states (140 atoms): 245 s on one H100.", "HSE06 relaxation of the perfect supercell, and band edges in the primitive cell, in our DFT code (140 atoms): 13 s on one H200.", "HSE06 electron–phonon couplings with the band edges in our DFT code (140 atoms): 162 s on one H100.", "DD-r²SCAN in our DFT code: both charges' relaxations, the points of both curves, and the searches for lower electronic states (140 atoms): 397 s on one H100.", "DD-r²SCAN relaxation of the perfect supercell, and band edges in the primitive cell, in our DFT code (140 atoms): 17 s on one H200.", "HISS in our DFT code: both charges' relaxations, the points of both curves, and the searches for lower electronic states (140 atoms): 358 s on one H100.", "HISS relaxation of the perfect supercell, and band edges in the primitive cell, in our DFT code (140 atoms): 26 s on one H200.", "r²SCAN in our DFT code: both charges' relaxations, the points of both curves, and the searches for lower electronic states (140 atoms): 1,035 s on 32 vCPUs (Intel Xeon 6975P-C).", "r²SCAN relaxation of the perfect supercell, and band edges in the primitive cell, in our DFT code (140 atoms): 12 s on 32 vCPUs (AMD EPYC)."]}